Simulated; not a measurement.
{"formula": "PbCrPaO6", "space_group": "P312", "property": "magnetic ground state among collinear orders", "method": {"name": "r²SCAN", "program": "dft", "known_error": "On insulators without a U in our tests, it told rightly whether a magnet has a net moment or is an antiferromagnet in 124 of 135, missed measured ordered moments by 0.4 μB on average, and gave an order to 9 of 22 that really have none. Its competing phases and elements may have used any of our builds. Put on one zero, their energies agreed within 0.13 meV per atom in nine of ten, but about one magnetic run in fifty ended in another state."}, "notes": ["The moments are spins alone, and a site's is that within a sphere whose radius is about 0.4 of its atom's shortest bond.", "The values with spin–orbit coupling rest on a further run, with no atom moved and the spins started along c. All the others leave it out.", "Few compounds of Pa have been made, so a missing competing phase is likelier than usual."], "caution": "Some of these results are doubtful; see the notes after them.", "structure": {"cell": {"a": 5.294, "c": 4.787}, "sites": [["Pb", "1a", 0, 0, 0], ["Cr", "1c", "1/3", "2/3", 0], ["Pa", "1f", "2/3", "1/3", 0.5], ["O", "6l", 0.0188, 0.3586, 0.2353]], "relaxed_in": "r²SCAN", "starting_structure": "a calculated one from the Alexandria database"}, "values": {"magnetic_order": "antiferromagnetic", "kind_of_order_is_decided_in_this_method": true, "net_moment_μB_per_formula_unit": 0.0, "site_moments_μB": {"Cr": [2.39, -2.39]}, "with_spin_orbit": {"sizes_of_spin_moments_μB": {"Cr": 2.39}}, "without_it_on_the_same_k_points": {"sizes_of_spin_moments_μB": {"Cr": 2.39}}, "list_of_orders": [{"order": "the ground state's order (spins opposed in none of the Cr–Cr pairs at 4.79 Å and 2/3 at 5.29 Å)", "energy_meV_per_magnetic_atom": -8.7}, {"order": "spins opposed in all of the Cr–Cr pairs at 4.79 Å and 2/3 at 5.29 Å", "energy_meV_per_magnetic_atom": -8.5}, {"order": "spins opposed in half of the Cr–Cr pairs at 4.79 Å and 2/3 at 5.29 Å", "energy_meV_per_magnetic_atom": -8.4}, {"order": "spins opposed in all of the Cr–Cr pairs at 4.79 Å and none at 5.29 Å", "energy_meV_per_magnetic_atom": -0.3}, {"order": "parallel spins", "energy_meV_per_magnetic_atom": 0}]}, "ground_state": {"method": "r²SCAN", "program": "dft", "energy_above_hull_meV_per_atom": 175}, "notes_on_the_results": {"notes": ["By their coarse meshes of k-points, the list's energies can be several meV off.", "Spins are parallel out to 4.79 Å, and opposed in 2/3 of the Cr–Cr pairs at 5.29 Å and in 2/3 at 7.14 Å. The spins form alternating (100) layers, 4.6 Å apart.", "This is the lowest state found from six collinear starts. The list's distances and energies, per Cr, are from rougher runs with fewer k-points, on the structure relaxed from parallel spins. With the full k-points, and relaxed only where that promised a gain, this state lies 8.7 meV per Cr below parallel spins. Relaxing this order promised next to no gain, so its structure is the one to which the parallel start relaxed. The list leaves out the state without moments, which lies at +2460.", "Without a U, the gap in r²SCAN of a compound with moments on an open d shell can be several times too narrow."]}}